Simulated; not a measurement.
{"step": "Ir(MeCp)(chd)* → Ir(cyclo[CH2CHCHCHCHCH])(MeCp)* + H*", "covered_by": "O*, 14 in the cell, or 7.7 a nm²", "abbreviations": {"MeCp": "methylcyclopentadienyl, C6H7", "chd": "1,3-cyclohexadiene, C6H8"}, "face": "Ir(211)", "about": "Part of a network of reactions for the thermal atomic layer deposition of Ir on itself. The slab was cut from the crystal at rev-vdW-DF2's lattice (a = 3.859 Å), and is 8.5 Å thick, with its lowest 50% of atoms held. It has (111) terraces three atoms wide, between (100) steps. In rev-vdW-DF2's tests of this slab with Cl, CO and an adatom, a finer k-mesh than the energies' moved an energy of adsorption by up to 0.008 eV (0.4%), a wider cell (where the site was the same) by 0.009 eV (0.5%), and more held layers by 0.02 eV (1.2%), where the percentages are of those energies' mean size.", "method": "Plane-wave PAW DFT in our DFT code. rev-vdW-DF2 made the structures and vibrations, from starts that learned potentials proposed, and r²SCAN+rVV10, optB88-vdW and RPBE are single points on those structures. optB88-vdW is close kin to rev-vdW-DF2, so their agreement shows little. RPBE has no dispersion, so it binds large fragments too weakly, to the slab and to each other. A star marks what is adsorbed. Energies are electronic, with no zero-point energy unless they say so. PET-MAD ran with D3 dispersion. The slab is Ir120, with its lowest 60 atoms held, in a cell of 1.82 nm² by 25 Å, with a dipole correction. Its k-mesh is 2×2 shifted for structures and 2×2 shifted for energies, which are extrapolated from a Gaussian smearing of 0.2 eV. Each energy had a search for lower electronic states. rev-vdW-DF2's also tested for a magnet, and the other methods have spin only where it found one. In a bond or a structure the slab's atoms are marked (s) and the layer's (l), and z is from the slab's highest atom under the layer alone. Atoms count as bonded within 1.22 times the sum of their covalent radii plus 0.1 Å, and hollows of different stacking aren't told apart. Wavenumbers are with the slab held still, so by the reduced mass the stretch of a bond to one of its atoms is too low, by up to about half where that atom is much the lighter. The layer is held still too, so the stretch of a heavy atom's bond to one of its light atoms can be several times too low. The layer's copies are spectators, and whatever the equation names is added to them. Every structure has that same count, which stay whole on the slab but are arranged anew, and its energy is taken against the layer alone, as its own search arranged it, which needn't be the lowest way. What is added can squeeze the spectators into the rest of a small cell, which can cost more than on a wide face at this coverage. Only a metal atom that is added, bare or in a complex, may bond to spectators, and not if one of its ligands is their like. Any other bond to one counts as another species, and so as another step. Whether such a layer would form, or last at a process's temperature, isn't tested here. Each reactant and product is at its lowest found, in a cell of its own with the whole layer. But Ir(MeCp)(chd)* was sought by landing the free molecule, so a lower form may lie behind a barrier. A path may pass through such a form, and the values still count from the given one.", "the_layer_alone_in_rev-vdW-DF2": {"copies_by_their_bonds": {"O to 2 Ir": 10, "O to 3 Ir": 4}}, "search": "The learned potential PET-MAD began 18 scans and 40 guesses with the bonds half made, tried tops in 64 further arrangements of the spectators, and refined the lowest. Another search began from a low pose of Ir(MeCp)(chd)* that DFT had relaxed. DFT tried only the lowest few paths, and a lower one may exist. Moves between sites, of the spectators too, are taken to be faster than the step.", "known_errors": ["Against 15 barriers of small molecules on Ru, Rh, Ir and NiAl, derived from measurements (three are those of functionals that match molecular beams, one of them RPBE), the mean absolute error was 0.41 eV (46% of the mean size) in rev-vdW-DF2, 0.50 (55%) in r²SCAN+rVV10, 0.35 (39%) in optB88-vdW and 0.16 (18%) in RPBE. On average rev-vdW-DF2 put the 7 from the gas 0.56 eV (77%) too low, the 5 splittings on the surface 0.29 eV (31%) too low and the 3 recombinations 0.28 eV (22%) too high. In rev-vdW-DF2, 29 differences between them of over 0.2 eV (0.87 on average) were 58% off, and 86% had the right sign. So rev-vdW-DF2 missed our pass mark (0.2 eV and 25%, with differences under 50% off and 85% right in sign). RPBE met it. Trends between faces are barely tested. No measured case had a halogen, a precursor or a large ligand, or was on Mo or a silicide.", "In all 26 whole reactions that were checked against tabulated enthalpies (of metal halides, carbonyls and RuO₄), all four methods put the way from the gaseous precursor to the film too far uphill, by a mean 1.6 to 1.9 eV a molecule (47% to 57% of the mean size). Their spread doesn't show this error, and how it's shared among the steps is unknown.", "That check is of clean faces. Among spectators only two values were checked, water's binding among O on Ru and CO's barrier to burning among O on Rh (with 0.44 of a layer, against the measured 0.5), and the mean absolute error was 0.18 eV (20% of the mean size) in rev-vdW-DF2, 0.33 (37%) in r²SCAN+rVV10, 0.18 (21%) in optB88-vdW and 0.27 (30%) in RPBE. These are too few for a pass.", "A lower arrangement may exist. A fragment that is no step's reactant has seldom had such a start.", "Of 161 random states and tops on covered faces, a search twice as long from another seed found one lower by over 0.1 eV for 29 (18%), by 1.12 eV at most, and only a higher one for 25. It found one for 1 of the 2 that had none.", "In 14 random cases with no spin in the narrower cells, VASP's r²SCAN+rVV10 gave the saddles' heights over their two ends within 0.008 eV of this program's on average (1.0% of their mean size), and 0.04 eV at worst."], "outcome": "The top is a saddle that was converged on DFT's forces, with a negative curvature along its mode. DFT relaxations from its two sides gave the structures before and after it. Those could stop at 0.05 eV/Å, so either may be a shelf and no true minimum.", "top_above_the_reactants_eV": {"covered": {"rev-vdW-DF2": 1.14, "r²SCAN+rVV10": 0.77, "optB88-vdW": 1.35, "RPBE": 2.39, "range": "1.62 eV, 115% of their mean size (0.58 eV without RPBE)"}}, "top_above_the_free_molecule_eV": {"covered": {"rev-vdW-DF2": -1.18, "r²SCAN+rVV10": -2.24, "optB88-vdW": -1.0, "RPBE": 3.43, "range": "5.67 eV, 289% of their mean size (1.24 eV without RPBE)", "signs": "differ, but only by RPBE's"}}, "entrance": "PET-MAD pressed the molecule through the layer onto the slab and lifted it off in several ways, and DFT relaxed only the highest point of the lowest one or two, with the height of its centre held and springs that keep its bonds from stretching far, which can raise it. A point whose layer then moved by over 0.8 Å is passed over, so the easiest way in may be lower. It lay 2.8 Å from the slab, and at -1.33 eV against the free molecule in rev-vdW-DF2. So no clear barrier over the gas was seen, but the potential may hide one further in. In rev-vdW-DF2 it takes 0.7 eV/Å to hold it there, so it's on a steep slope, and the top lies elsewhere. The layer moved by up to 0.3 Å in that relaxation, so a point further in may lie higher.", "rates": {"about": "By transition-state theory, at kT/h over the highest in free energy of the top and the two sides, with no tunnelling, diffusion or count of equivalent paths. Where two fragments meet, a constant is per site, and is to be multiplied by both coverages. The adsorbate's atoms vibrate harmonically on a rigid slab, with imaginary modes and those under 50 cm⁻¹ raised to that, which understates the entropy of what is loosely bound. They leave out the layer's own vibrations and the entropy of its arrangements. The products apart have no energy here, so no rise to them is counted.", "°C": [200, 300, 400], "forward": {"rev-vdW-DF2_zero_point_change_to_the_top_eV": -0.19, "rev-vdW-DF2_prefactor_over_the_top_at_300_°C_per_s": "3.6e+11", "log10_rate_constant_per_s": {"rev-vdW-DF2": [1.4, 3.2, 4.5], "r²SCAN+rVV10": [5.3, 6.4, 7.2], "optB88-vdW": [-0.8, 1.4, 2.9], "RPBE": [-11.9, -7.8, -4.9], "range": [17.2, 14.2, 12.1], "range_without_RPBE": [6.1, 5.0, 4.3]}}, "from_the_gas": {"about": "Of an ideal gas that is trapped at every collision, and then either leaves or takes this step, on 15 sites a nm². It assumes a free way to where the path begins, which may be a ready hole in the layer, so the real chance may be orders of magnitude lower.", "collisions_per_site_and_s_at_10_Pa": [4300.0, 3900.0, 3600.0], "log10_chance_per_collision_if_the_way_in_is_free": {"rev-vdW-DF2": [0.0, 0.0, 0.0], "r²SCAN+rVV10": [0.0, 0.0, 0.0], "optB88-vdW": [0.0, 0.0, -0.1], "RPBE": [-43.2, -37.0, -32.6], "range": [43.2, 37.0, 32.6], "range_without_RPBE": [0.0, 0.0, 0.1]}}}, "in_rev-vdW-DF2": {"apart": {"Ir(MeCp)(chd)*": "Ir to 3 Ir; C to 1 Ir (×4)"}, "along_the_path": {"before": {"eV_against_the_top_on_the_structures_mesh": -0.23, "parting_C21–H22_Å": 1.14, "bonded": "Ir to 5 Ir; C to 1 Ir (×5)"}, "top": {"eV_against_the_top_on_the_structures_mesh": 0.0, "parting_C21–H22_Å": 1.56, "bonded": "Ir to 5 Ir; C to 1 Ir (×5); H to 1 Ir"}, "after": {"eV_against_the_top_on_the_structures_mesh": -0.19, "parting_C21–H22_Å": 2.35, "bonded": "Ir to 5 Ir; C to 1 Ir (×5); H to 2 Ir"}}, "at_the_top": {"bonds_to_the_slab_Å": {"Ir1–Ir(s)": [2.63, 2.63, 2.65, 2.67, 2.74], "C6–Ir(s)": [2.17], "C9–Ir(s)": [2.2], "C11–Ir(s)": [2.08], "C13–Ir(s)": [2.22], "H22–Ir(s)": [1.7], "C27–Ir(s)": [2.23]}, "own_bonds_Å": {"C2–C6": 1.54, "Ir1–C7": 2.09, "C6–C7": 1.54, "C7–C9": 1.51, "C9–C11": 1.49, "C6–C13": 1.51, "C11–C13": 1.49, "Ir1–C15": 2.17, "Ir1–C17": 2.22, "C15–C17": 1.44, "C17–C19": 1.43, "C19–C21": 1.38, "C21–C24": 1.5, "C15–C27": 1.5, "C24–C27": 1.53}, "bader_charge_e": 0.24, "bader_charges_e": {"Ir1": 0.27, "C2": 0.02, "C6": -0.08, "C7": -0.1, "C9": -0.09, "C11": -0.1, "C13": -0.09, "C15": -0.1, "C17": -0.09, "C19": -0.01, "C21": -0.04, "C24": 0.04, "C27": -0.1}, "work_function_eV": {"the_layer_alone": 6.82, "with_it": 5.39}, "wavenumbers_cm-1": "506i 101 110 129 138 156 158 164 204 211 224 226 268 315 329 339 347 356 406 459 497 518 548 556 621 622 653 712 723 777 794 828 836 864 883 889 902 919 924 937 952 967 981 988 1015 1017 1021 1044 1066 1078 1112 1128 1131 1153 1173 1201 1239 1244 1257 1286 1304 1319 1348 1355 1373 1382 1423 1425 1438 1540 2864 2902 2960 2961 2973 2987 2997 3007 3008 3017 3044 3057 3068 3081", "to_the_nearest_spectators_Å": ["H14–O(l) 2.12", "H28–O(l) 2.14", "H4–O(l) 2.34"], "structure_Å": "Ir1 0.00 0.00 0.67; C2 2.71 -2.94 2.32; H3 3.29 -2.04 2.58; H4 3.42 -3.75 2.12; H5 2.12 -3.23 3.21; C6 1.73 -2.70 1.16; C7 0.65 -1.72 1.67; H8 0.97 -1.37 2.66; C9 -0.65 -2.47 1.72; H10 -1.33 -2.24 2.55; C11 -0.36 -3.91 1.47; H12 -0.58 -4.62 2.28; C13 1.00 -3.98 0.85; H14 1.53 -4.90 1.10; C15 1.11 1.40 1.91; H16 2.09 0.95 2.10; C17 0.01 0.90 2.70; H18 0.18 0.08 3.41; C19 -1.13 1.71 2.97; H20 -1.99 1.28 3.50; C21 -1.18 3.03 2.54; H22 -1.91 2.74 1.20; H23 -1.98 3.68 2.91; C24 0.07 3.72 2.07; H25 -0.20 4.57 1.42; H26 0.52 4.20 2.96; C27 1.15 2.82 1.46; H28 2.13 3.22 1.77; Ir(s) -0.29 1.31 -1.59; Ir(s) 0.26 -1.42 -1.57; Ir(s) 2.12 0.37 -0.88; Ir(s) -2.37 0.80 -0.13; Ir(s) -1.84 -1.90 -0.04; Ir(s) 2.66 -2.31 -0.76; Ir(s) -1.49 -4.56 -0.15; Ir(s) 0.79 -4.05 -1.37; Ir(s) -2.84 3.49 -0.01; Ir(s) 1.55 3.04 -0.73; O(l) 2.43 -6.59 0.20; O(l) 4.16 3.57 1.22; O(l) 5.50 -4.52 1.38"}}, "notes": ["Ir(MeCp)(chd)* is bound differently on the clean face (Ir to 5 Ir; C to 1 Ir (×7)), so the two faces' values are of unlike states.", "On the clean face, the reactants are still whole on both sides of the saddle, so it only changes how they're bound.", "The two faces' tops are bound in unlike ways, so their difference includes a change of path.", "In RPBE the reactant lies above the free molecule at this structure, so barriers and rates from that state mean little there."], "doubts": ["Some of these results are doubtful; see the notes after them."], "notes_on_the_results": {"doubts": ["Ir(MeCp)(chd)* has a ring that lies on the surface, and holds its Ir by only one carbon, so it's well on the way to splitting.", "In rev-vdW-DF2 1 of 6 starts of Ir(MeCp)(chd)* didn't stay as they were. The lowest of those became Ir(chd)* + (MeCp)*, 0.14 eV below the given state, which may be short-lived.", "Ir(MeCp)(chd)* on the clean face has a ring that lies on the slab, and holds its Ir by only one carbon, so it's well on the way to splitting.", "In rev-vdW-DF2 1 of 4 starts of Ir(MeCp)(chd)* on the clean face didn't stay as they were. The lowest of those became Ir(chd)* + (MeCp)*, 0.50 eV above the given state, which may be short-lived."]}, "run_times": ["a search for a fragment's layers with the learned potential PET-MAD (158 atoms): 4,424 s on 16 vCPUs (AMD EPYC).", "anneals by molecular dynamics, and relaxations with a learned potential, and not DFT (134 atoms): 85 s on one shared H100.", "relaxations with a learned potential, and not DFT (134 atoms): 1 s on one shared H100.", "rev-vdW-DF2 relaxation of a slab in our DFT code, 4 runs (134 atoms): 183 to 268 s each on 16 vCPUs (AMD EPYC, Intel Xeon).", "rev-vdW-DF2 single point on a slab in our DFT code, with a search for lower electronic states, 3 runs (134 to 162 atoms): 117 to 1,133 s each on 16 vCPUs (AMD EPYC, Intel Xeon).", "a search for a fragment's poses with the learned potential PET-MAD (148 atoms): 3,500 s on 16 vCPUs (Intel Xeon).", "a search for a step's saddles with the learned potential PET-MAD, 3 runs (148 to 162 atoms): 3,044 to 4,195 s each on 16 vCPUs (AMD EPYC).", "a search for a fragment's poses among spectators with the learned potential PET-MAD (162 atoms): 1,751 s on 16 vCPUs (AMD EPYC).", "rev-vdW-DF2 search for a saddle and its ends in our DFT code, with the learned potential PET-MAD choosing the steps (162 atoms): 2,526 s on 16 vCPUs (AMD EPYC).", "r²SCAN+rVV10 single point on a slab in our DFT code, with a search for lower electronic states, 2 runs (134 to 162 atoms): 521 to 648 s each on 16 vCPUs (Intel Xeon).", "optB88-vdW single point on a slab in our DFT code, with a search for lower electronic states, 2 runs (134 to 162 atoms): 153 to 571 s each on 16 vCPUs (Intel Xeon).", "RPBE single point on a slab in our DFT code, with a search for lower electronic states, 2 runs (134 to 162 atoms): 94 to 170 s each on 16 vCPUs (AMD EPYC, Intel Xeon).", "rev-vdW-DF2 force constants of an adsorbate by finite differences in our DFT code, 5 runs (162 atoms): 1,253 to 3,763 s each on 16 vCPUs (AMD EPYC, Intel Xeon)."]}